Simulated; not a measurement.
{"fragment": "Ru(dmbd)(CO)", "formula": "RuC7H10O", "abbreviations": {"dmbd": "2,3-dimethylbutadiene, C6H10"}, "face": "RuAl(110)", "about": "Part of a network of reactions for the thermal atomic layer deposition of RuAl on itself. The slab was cut from the crystal at rev-vdW-DF2's lattice (a = 2.993 Å), and is 6.3 Å thick, with its lowest 50% of atoms held and Al and Ru outermost. In rev-vdW-DF2 its surface energy is 42% above that of the lowest face that was tried, (100), at chemical potentials midway between those of the film's equilibria with its two neighbouring solids. In rev-vdW-DF2's tests of this slab with Cl, CO and an adatom, a finer k-mesh than the energies' moved an energy of adsorption by up to 0.007 eV (0.4%), a wider cell (where the site was the same) by 0.01 eV (0.6%), and more held layers by 0.05 eV (2.7%), where the percentages are of those energies' mean size. The clean slab has no moment in rev-vdW-DF2, but r²SCAN+rVV10 has a magnetic state that is 1 meV an atom lower, which isn't used.", "method": "Plane-wave PAW DFT. rev-vdW-DF2 made the structures and vibrations, from starts that learned potentials proposed, and r²SCAN+rVV10, optB88-vdW and RPBE are single points on those structures. optB88-vdW is close kin to rev-vdW-DF2, so their agreement shows little, and RPBE has no dispersion, so it binds large fragments too weakly. A star marks what is adsorbed. Each fragment is alone in its cell on a clean face, where a film that grows is crowded and rough. Energies are electronic, with no zero-point energy unless they say so. The slab is Al32Ru32, with its lowest 32 atoms held, in a cell of 1.01 nm² by 25 Å, with a dipole correction. Its k-mesh is 2×2 shifted for structures and 3×3 for energies, which are extrapolated from a Gaussian smearing of 0.2 eV. Each energy had a search for lower electronic states. rev-vdW-DF2's also tested for a magnet, and the other methods have spin only where it found one. Free molecules and solids were relaxed in rev-vdW-DF2 too, in cells and meshes of their own, and each method has one cutoff for them and the slab. Atoms count as bonded within 1.22 times the sum of their covalent radii plus 0.1 Å, and hollows of different stacking aren't told apart. Wavenumbers are with the slab held still, so by the reduced mass the stretch of a bond to one of its atoms is too low, by up to about half where that atom is much the lighter.", "search": "The learned potential PET-MAD relaxed 112 starts, which were made by docking it at random sites. It then tried 96 changes to the lowest. Another learned potential relaxed 144 more starts. DFT relaxed 5 of the proposed structures.", "known_errors": ["Against 9 binding energies of H, O and small molecules on Ru, Rh and Ir, derived from measurements, the mean absolute error was 0.33 eV (29% of the mean size) in rev-vdW-DF2, 0.49 (43%) in r²SCAN+rVV10, 0.33 (29%) in optB88-vdW and 0.29 (25%) in RPBE. In rev-vdW-DF2, all of them were too strong. RPBE's error is mostly that of NH₃ and two alkanes, which it binds too weakly or not at all. In rev-vdW-DF2, 7 differences between them of over 0.2 eV (0.61 on average) were 25% off, and 100% had the right sign. So rev-vdW-DF2 missed our pass mark (0.2 eV and 25%, with differences under 50% off and 85% right in sign). Trends between faces are barely tested. No measured case had a halogen, a precursor or a large ligand, or was on Mo or a compound.", "In all 26 whole reactions that were checked against tabulated enthalpies (of metal halides, carbonyls and RuO₄), all four methods put the way from the gaseous precursor to the film too far uphill, by a mean 1.6 to 1.9 eV a molecule (47% to 57% of the mean size). Their spread doesn't show this error, and how it's shared among the steps is unknown.", "A random 75 early fragments were searched again, about three times as hard and from another seed. In rev-vdW-DF2 that found a state over 0.1 eV lower (3% of a mean formation energy) in 6 of them, by at most 0.8 eV. The larger ones among them had had about 50 to 65 starts on PET-MAD, where later ones have 112."], "first_starts_that_became_something_else_on_PET-MAD": {"Ru(CH3C(CH)C(CH2)CH3)(CO)* + H*": 6, "Ru(CH3C(CH)C(CH)CH3)(CO)* + 2 H*": 2, "RuH(CH3C(CH)C(CH2)CH3)(CO)*": 2, "Ru(CH3C(CH2)C(CH2)CH2)(CO)* + H*": 1}, "formation_energy_eV": {"reaction": "Ru(solid) + 7 CH4(g) + H2O(g) → Ru(dmbd)(CO)* + 10 H2(g)", "rev-vdW-DF2": 5.52, "r²SCAN+rVV10": 6.06, "optB88-vdW": 5.47, "RPBE": 7.82, "range": "2.35 eV, 38% of their mean size (0.59 eV without RPBE)", "signs": "agree"}, "in_rev-vdW-DF2": {"bonded": "Ru to 2 Al and 2 Ru; C to 1 Ru; C to 1 Al and 2 Ru; O to 1 Ru", "bonds_to_the_slab_Å": {"Ru1–Al(s)": [2.54, 2.62], "Ru1–Ru(s)": [2.7, 2.78], "C11–Ru(s)": [2.38], "C18–Ru(s)": [2.03, 2.53], "C18–Al(s)": [2.52], "O19–Ru(s)": [2.24]}, "own_bonds_Å": {"Ru1–C2": 2.19, "Ru1–C5": 2.21, "C2–C5": 1.43, "C5–C6": 1.5, "Ru1–C10": 2.18, "C5–C10": 1.44, "Ru1–C11": 2.2, "C10–C11": 1.45, "C10–C14": 1.5, "Ru1–C18": 1.95, "C18–O19": 1.24}, "bader_charge_e": -0.98, "bader_charges_e": {"Ru1": -0.03, "C2": -0.14, "C5": -0.06, "C6": 0.04, "C10": -0.07, "C11": -0.23, "C14": 0.02, "C18": 0.39, "O19": -1.12}, "work_function_eV": {"clean": 4.91, "with_it": 4.12}, "d_band_centre_of_the_bonded_atoms_when_clean_eV": -0.83, "largest_move_of_a_slab_atom_Å": 0.21, "wavenumbers_cm-1": "44 66 85 90 127 130 150 157 172 207 232 285 325 343 355 383 421 441 459 469 493 535 564 700 704 724 877 886 943 970 980 984 1002 1017 1158 1242 1307 1341 1364 1369 1380 1398 1420 1438 1442 1456 1464 2604 2813 2936 2940 3009 3018 3031 3047 3050 3107", "poses_and_their_eV_above_it_on_the_structures_mesh": [["Ru to 2 Al and 2 Ru; C to 1 Ru; C to 1 Al and 2 Ru; O to 1 Ru", 0.0], ["Ru to 2 Al and 2 Ru; C to 1 Ru (×2); H to 1 Ru", 0.09], ["Ru to 2 Al and 2 Ru; C to 1 Ru; C to 1 Al and 2 Ru; O to 1 Ru", 0.1], ["Ru to 1 Al and 2 Ru; C to 1 Ru", 0.18]], "structure_Å": "Ru1 0.00 0.00 1.93; C2 -0.59 -0.64 3.93; H3 -0.45 -1.72 3.89; H4 -1.55 -0.33 4.33; C5 0.51 0.26 4.07; C6 0.36 1.52 4.87; H7 0.81 2.40 4.39; H8 0.86 1.38 5.85; H9 -0.69 1.74 5.07; C10 1.69 -0.02 3.30; C11 1.70 -1.25 2.55; H12 2.68 -1.45 2.01; H13 1.31 -2.17 3.00; C14 2.85 0.94 3.27; H15 3.51 0.78 4.14; H16 3.47 0.76 2.36; H17 2.54 1.99 3.26; C18 -0.54 1.87 1.72; O19 -0.26 2.99 2.19; Al(s) -0.84 -1.33 -0.06; Al(s) 1.11 1.25 -0.08; Ru(s) -1.56 1.21 0.09; Ru(s) 1.78 -1.20 0.17; Ru(s) 0.08 3.69 0.08"}, "run_times": ["a search for a fragment's poses with the learned potential PET-MAD (83 atoms): 832 s on 16 vCPUs (AMD EPYC).", "relaxations with a learned potential, and not DFT (83 atoms): 17 s on one shared H100.", "rev-vdW-DF2 relaxation of a slab, 6 runs (64 to 83 atoms): 22 to 408 s each on 16 vCPUs (AMD EPYC).", "rev-vdW-DF2 single point on a slab, with a search for lower electronic states, 4 runs (64 to 83 atoms): 15 to 615 s each on 16 vCPUs (AMD EPYC, Intel Xeon).", "r²SCAN+rVV10 single point on a slab, with a search for lower electronic states, 2 runs (64 to 83 atoms): 148 to 202 s each on 16 vCPUs (Intel Xeon).", "optB88-vdW single point on a slab, with a search for lower electronic states, 2 runs (64 to 83 atoms): 29 to 48 s each on 16 vCPUs (AMD EPYC).", "RPBE single point on a slab, with a search for lower electronic states, 2 runs (64 to 83 atoms): 24 to 85 s each on 16 vCPUs (AMD EPYC, Intel Xeon).", "rev-vdW-DF2 force constants of an adsorbate by finite differences in the DFT code, 4 runs (83 atoms): 391 to 1,133 s each on 16 vCPUs (AMD EPYC, Intel Xeon)."]}